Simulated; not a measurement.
{"formula": "Mg5AgAl", "space_group": "C2/c", "property": "electric field gradients and quadrupole couplings", "method": {"name": "r²SCAN", "program": "dft", "known_error": "In our tests on 74 crystals, 83 quadrupole couplings of various elements lay typically 10% from the measured ones, and within 25% four times in five, though small ones can be far off."}, "notes": ["The gradients are for atoms at rest. Vzz is the tensor's principal value of largest size. A coupling is the size of eQVzz/h, for the isotope's tabulated quadrupole moment Q (Stone, IAEA, INDC(NDS)-0833, 2021). A site's number counts its element's sites in the structure's order."], "caution": "Some of these results are doubtful; see the notes after them.", "structure": {"cell": {"a": 10.324, "b": 10.531, "c": 5.516, "beta": 105.29}, "sites": [["Mg", "4e", 0, 0.2752, 0.25], ["Mg", "8f", 0.145, 0.1918, 0.8152], ["Mg", "8f", 0.251, 0.4218, 0.6098], ["Ag", "4a", 0, 0, 0], ["Al", "4e", 0, 0.5589, 0.25]], "relaxed_in": "r²SCAN", "starting_structure": "a calculated one from the Alexandria database"}, "values": {"sites": {"Mg1": {"Vzz_1e21_V_per_m2": 0.57, "asymmetry": 0.21, "isotope": "25Mg", "quadrupole_coupling_size_MHz": 2.73, "highest_NQR_line_MHz": 0.813}, "Mg2": {"Vzz_1e21_V_per_m2": -0.99, "asymmetry": 0.37, "isotope": "25Mg", "quadrupole_coupling_size_MHz": 4.75, "highest_NQR_line_MHz": 1.39}, "Mg3": {"Vzz_1e21_V_per_m2": -0.76, "asymmetry": 0.8, "isotope": "25Mg", "quadrupole_coupling_size_MHz": 3.66, "highest_NQR_line_MHz": 1.0}, "Ag": {"Vzz_1e21_V_per_m2": -6.71, "asymmetry": 0.24}, "Al": {"Vzz_1e21_V_per_m2": 1.5, "asymmetry": 0.22, "Vzz_axis": "at 87° to its shortest bond (to Mg)", "isotope": "27Al", "quadrupole_coupling_size_MHz": 5.3, "highest_NQR_line_MHz": 1.58}}}, "ground_state": {"method": "r²SCAN", "program": "dft", "energy_above_hull_meV_per_atom": 70, "magnetic_order": "none"}, "notes_on_the_results": {"notes": ["By Löwdin's projections, Al's p orbital along the axis of Vzz holds 0.94 electrons, and the two across it 1.17 each on average. These counts move charge from anions to cations, so they compare only between sites with like neighbours, and to about 0.03 electron. In our tests such counts followed large changes of a gradient, but not always those of about 10%.", "At Mg1, Mg2, Mg3 and Ag, a coarser mesh of k-points may change the gradient by up to a quarter, or by 0.04 × 10²¹ V/m² where it is small."]}, "run_times": {"this_property": ["r²SCAN single point with electric field gradients, 2 runs (14 atoms): 13 s (324 k-points) and 20 s (726 k-points) on 16 vCPUs (AMD EPYC).", "r²SCAN single point (14 atoms, 324 k-points): 23 s on 16 vCPUs (AMD EPYC).", "Together these used 15 vCPU-minutes."]}}